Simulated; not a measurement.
{"film": "amorphous Nb₂O₅", "guest": "Ir", "charge": "+1", "method": "Plane-wave PAW DFT in our DFT code, at Γ, in fixed periodic cells with one added atom of the guest. Many starts were proposed by a learned potential, and r²SCAN found every structure here, with a cutoff of 330 eV, coarse grids and a held total spin. Energies are single points at those structures, with a free spin and the program's search for lower electronic states, in r²SCAN, r²SCAN+rVV10 and PBEsol at 570 eV, and in HSE06 and DD-PBE0 at 510 eV. (The cutoffs are smooth, and the program's warnings quote their upper ends, 10% higher.) Another method may prefer another site, spin or path than r²SCAN's. DD-PBE0 is PBE0 with 1/ε∞ of exact exchange, here 0.21. A full shell with a wide gap was tested for a magnetic state only in r²SCAN. There is no spin–orbit coupling, and no thermal or zero-point term. A cell's highest filled and lowest empty Kohn–Sham levels are given where they lie at the guest, shifted for its images, which can put them outside the gap.", "cells": "The film is modelled by 6 periodic cells, with no surface, which were chosen from 8 for a low energy and a wide gap. First the learned potential PET-MAD-S 1.6 quenched them from the melt at a median rate of about 60 K/ps, with springs to keep hot anions from pairing. r²SCAN, in an earlier build of our DFT code, then aged each by keeping whichever of over 100 local disturbances lowered it, and r²SCAN+rVV10 relaxed it to zero stress. This record uses 2 of them.", "check_against_measurements": "This film and charge haven't been checked. In the method's main check, which it missed, singly charged ions' barriers in SiO₂ and As₂Se₃ were about a quarter too low. Six looser comparisons were from 56% too low to 31% too high, and four disputed or doubtful measurements were missed by factors of 2 to 9.", "known_errors": "Cells' barriers scatter by a median 21% of their mean. A missed chain leaves a barrier too high, and a missed site too low. Searched twice as hard from another seed, 11 barriers under 2.8 eV moved by a mean of 7% (37% at worst). Higher ones are usually too high: 11 moved by a mean of 12% (39% at worst), mostly downwards. The RPA, at r²SCAN's structures, differed from 113 full shells' barriers by a mean of 4%, and VASP's r²SCAN from 14 barriers by 1%. In cells four times as large, 9 barriers at charge +1 moved by a mean of 1.4%, and 3 other saddles weren't found again. Real films have rarer and deeper traps, and other defects, than a few small cells do.", "film_alone": {"atoms_in_a_cell": {"Nb": 30, "O": 75}, "density_g_per_cm3": 4.68, "r²SCAN_permittivity_at_Γ_as_a_median_of_three_cells": {"static": 28.26, "optical": 4.8}, "gap_at_Γ_eV": {"r²SCAN": 3.12, "r²SCAN+rVV10": 3.12, "PBEsol": 2.72, "HSE06": 4.12, "DD-PBE0": 4.53}}, "definitions": "A cell's barrier is the highest top on the lowest chain of hops found that takes the guest from its lowest site to a site at least 10 Å away, and counts from the lowest site. The search, in r²SCAN, pulled the guest from the low sites in many directions, ran elastic bands between some of them, converged the saddles that mattered, and relaxed to both sides of each. The other methods were run only at the first site and r²SCAN's one or two highest tops, so they can miss their own highest. It's that atom's own barrier, with no field and no other defect. The charge is the whole cell's, and the barrier has no correction for its images. The film's strain energy is that of its atoms as they stand, with the guest taken away, over the untouched film. Its lasting change compares the last site with the first, each emptied and relaxed. Two of the film's atoms count as bonded up to 0.33 Å over their covalent radii's sum, unless both are Si, Ge, B or P and they share two or more N, O or C neighbours. A bond is listed as broken or made only if their distance also changes by over 0.5 Å, and a metal's contacts with metals, Si or Ge aren't listed.", "this_charge's_mean_energy_over_the_stablest_at_mid-gap_eV": {"r²SCAN": 1.11, "HSE06": 1.81}, "mean_barrier_eV": {"r²SCAN": 2.34, "r²SCAN+rVV10": 2.33, "PBEsol": 2.32, "HSE06": 2.37, "DD-PBE0": 2.36}, "methods_spread_percent_of_r²SCAN's": 2, "methods_agree_on_the_cells'_order": true, "rates": {"about": "log₁₀ of the rate a second of such a move, from each method's mean barrier, with an assumed prefactor of 10¹³ a second, no field, and the film and the charge unchanged. An error of 0.2 eV is 1.5 powers of ten at 400 °C.", "100 °C": {"r²SCAN": -18.6, "r²SCAN+rVV10": -18.5, "PBEsol": -18.3, "HSE06": -19.0, "DD-PBE0": -18.9, "r²SCAN's_slowest_and_fastest_cells": [-23.0, -14.1]}, "400 °C": {"r²SCAN": -4.5, "r²SCAN+rVV10": -4.4, "PBEsol": -4.4, "HSE06": -4.7, "DD-PBE0": -4.7, "r²SCAN's_slowest_and_fastest_cells": [-6.9, -2.0]}}, "by_cell": {"cell 1": {"search": "9 paths that a learned potential proposed, 431 pulls and 16 bands met 290 sites and 70 converged saddles, in 18,167 force calls, of which the last 3,731 gained little or nothing.", "barrier_eV": {"r²SCAN": 2.01, "r²SCAN+rVV10": 1.98, "PBEsol": 2.06, "HSE06": 2.09, "DD-PBE0": 2.07}, "r²SCAN": {"lowest_site": {"film's_bonds_changed": "none", "neighbours_Å": "O 2.02, O 2.02, O 2.03, O 2.04", "guest's_Bader_charge_e": 0.76, "cell's_moment_μB": 0, "highest_filled_level": {"over_the_film's_valence_edge_eV": 1.4, "share_on_the_guest": 0.66}, "film's_strain_energy_eV": 1.78, "atoms_within_3.6_Å_of_the_guest_xyz": "O -0.73 0.94 -1.63; O 0.92 -0.88 1.57; O -1.87 -0.71 0.34; O 1.75 0.35 -0.99; Nb 0.32 -0.48 -2.55; Nb 2.58 -0.41 0.53; O -1.53 -1.42 -2.20; Nb -0.63 2.80 -1.09; O 0.91 -2.23 -2.22; O -1.44 -1.42 2.77; Nb -2.65 -2.11 -1.03; O 1.31 3.26 -0.54; O -1.56 3.18 0.48"}, "highest_top": {"distance_from_the_lowest_site_Å": 5.7, "film's_bonds_changed_since_then": "none", "neighbours_Å": "O 1.97, O 2.01, O 2.07", "guest's_Bader_charge_e": 0.75, "cell's_moment_μB": 0, "highest_filled_level": {"over_the_film's_valence_edge_eV": 1.85, "share_on_the_guest": 0.74}, "film's_strain_energy_eV": 2.04, "atoms_within_3.6_Å_of_the_guest_xyz": "O 1.85 0.61 0.30; O -1.34 -0.24 -1.49; O -1.69 -0.56 1.07; O 1.04 0.47 -2.55; O 0.68 -2.21 1.63; Nb -0.43 -1.05 2.63; Nb -2.54 -1.37 -0.47; O -0.04 0.81 2.98; O -1.41 2.79 0.64; O -1.49 -2.88 -0.34; O -1.07 2.32 -2.21; O 2.98 -1.19 -1.35; Nb -0.55 2.54 2.42; Nb 3.44 -0.78 0.57"}, "hops": [{"top_eV": 1.64, "neighbours_at_the_top_Å": "O 1.97, O 2.02, O 2.17, O 2.37, O 2.67", "next_site_eV": 0.03, "neighbours_there_Å": "O 1.98, O 1.99, O 2.01, O 2.02, Nb 2.46", "guest_moves_Å": 2.0, "film's_largest_move_Å": 0.4, "lesser_sites_passed": 2}, {"top_eV": 1.76, "neighbours_at_the_top_Å": "O 1.96, O 2.02, O 2.06, O 2.25", "next_site_eV": 0.79, "neighbours_there_Å": "O 2.01, O 2.02, O 2.04, O 2.10", "guest_moves_Å": 2.5, "film's_largest_move_Å": 1.3, "lesser_sites_passed": 5}, {"top_eV": 1.82, "neighbours_at_the_top_Å": "O 2.01, O 2.03, O 2.05, O 2.46, Nb 2.57", "next_site_eV": 0.22, "neighbours_there_Å": "O 1.99, O 2.02, O 2.03, O 2.04, Nb 2.56", "guest_moves_Å": 3.4, "film's_largest_move_Å": 1.5, "lesser_sites_passed": 5}, {"top_eV": 1.99, "neighbours_at_the_top_Å": "O 1.93, O 2.03, O 2.03, O 2.25", "next_site_eV": 0.78, "neighbours_there_Å": "O 2.00, O 2.00, O 2.00, O 2.11", "guest_moves_Å": 1.6, "film's_largest_move_Å": 0.6, "lesser_sites_passed": 1}, {"top_eV": 2.01, "neighbours_at_the_top_Å": "O 1.97, O 2.01, O 2.07", "next_site_eV": 0.28, "neighbours_there_Å": "O 2.01, O 2.04, O 2.04, O 2.07", "guest_moves_Å": 4.6, "film's_largest_move_Å": 0.9, "lesser_sites_passed": 7}, {"top_eV": 1.62, "neighbours_at_the_top_Å": "O 1.94, O 2.04, O 2.07, O 2.66", "next_site_eV": 0.68, "neighbours_there_Å": "O 2.02, O 2.03, O 2.07, O 2.08, Nb 2.80", "guest_moves_Å": 2.5, "film's_largest_move_Å": 0.8, "lesser_sites_passed": 4}], "film's_bonds_changed_at_the_end": "none", "lasting_change_in_the_film_eV": 0.0}}, "cell 2": {"search": "12 paths that a learned potential proposed, 307 pulls and 16 bands met 234 sites and 56 converged saddles, in 13,317 force calls, of which the last 3,773 gained little or nothing.", "barrier_eV": {"r²SCAN": 2.66, "r²SCAN+rVV10": 2.68, "PBEsol": 2.59, "HSE06": 2.66, "DD-PBE0": 2.64}, "r²SCAN": {"lowest_site": {"film's_bonds_changed": {"broken": {"Nb–O": 1}, "made": {"Nb–O": 1}}, "neighbours_Å": "O 2.00, O 2.06, O 2.06, O 2.07, Nb 2.48", "guest's_Bader_charge_e": 0.78, "cell's_moment_μB": 0, "highest_filled_level": {"over_the_film's_valence_edge_eV": 1.19, "share_on_the_guest": 0.6}, "film's_strain_energy_eV": 3.28, "atoms_within_3.6_Å_of_the_guest_xyz": "O 0.67 0.66 -1.76; O -0.18 -0.82 1.87; O 0.55 -1.86 -0.70; O 0.20 2.00 0.47; Nb -2.43 -0.35 0.39; Nb -0.23 -2.97 0.55; O 2.51 -0.94 1.43; O -1.93 -2.31 1.03; Nb 0.57 2.63 -1.78; O 1.24 1.23 2.89; Nb 1.54 -0.56 2.98; O -3.05 1.47 0.54; O -3.24 -0.96 -1.19; O 3.12 -1.18 -1.33"}, "highest_top": {"distance_from_the_lowest_site_Å": 7.5, "film's_bonds_changed_since_then": {"broken": {"Nb–O": 2}, "made": {"Nb–O": 2}}, "neighbours_Å": "O 1.96, O 2.06, O 2.09, Nb 2.59", "guest's_Bader_charge_e": 0.77, "cell's_moment_μB": 0, "highest_filled_level": {"over_the_film's_valence_edge_eV": 1.92, "share_on_the_guest": 0.72}, "film's_strain_energy_eV": 2.17, "atoms_within_3.6_Å_of_the_guest_xyz": "O 0.85 1.44 -1.02; O -0.97 1.69 0.66; O 1.09 -1.67 -0.61; Nb -1.18 1.81 -1.42; O -1.37 -2.12 -0.93; O -1.33 -0.58 2.35; O 2.89 0.16 0.08; O -2.14 0.30 -2.11; Nb -2.01 1.28 2.19; Nb 2.60 1.36 -1.90; Nb 0.02 -2.90 -2.01; O 1.77 -0.04 -3.07; Nb -3.00 -1.23 -1.48; Nb 2.98 -1.96 -0.05"}, "hops": [{"top_eV": 2.49, "neighbours_at_the_top_Å": "O 1.92, O 1.95, O 2.13", "next_site_eV": 0.63, "neighbours_there_Å": "O 2.01, O 2.02, O 2.13, O 2.14, Nb 2.51", "guest_moves_Å": 2.4, "film's_largest_move_Å": 0.9, "lesser_sites_passed": 2}, {"top_eV": 1.8, "neighbours_at_the_top_Å": "O 1.97, O 2.01, O 2.01, O 2.44", "next_site_eV": 0.14, "neighbours_there_Å": "O 1.98, O 1.99, O 2.05, O 2.09, Nb 2.54", "guest_moves_Å": 2.0, "film's_largest_move_Å": 0.5}, {"top_eV": 2.66, "neighbours_at_the_top_Å": "O 1.96, O 2.06, O 2.09, Nb 2.59", "next_site_eV": 0.74, "neighbours_there_Å": "O 2.00, O 2.02, O 2.04, O 2.07, Nb 2.56", "guest_moves_Å": 5.1, "film's_largest_move_Å": 1.8, "lesser_sites_passed": 12}, {"top_eV": 2.66, "neighbours_at_the_top_Å": "O 1.92, O 1.99, O 1.99", "next_site_eV": 1.46, "neighbours_there_Å": "O 2.00, O 2.01, O 2.06, O 2.06, Nb 2.56", "guest_moves_Å": 1.9, "film's_largest_move_Å": 1.2, "lesser_sites_passed": 1}, {"top_eV": 2.6, "neighbours_at_the_top_Å": "O 1.96, O 1.99, O 2.26, O 2.30, O 2.49", "next_site_eV": 1.25, "neighbours_there_Å": "O 2.03, O 2.04, O 2.05, O 2.06, Nb 2.41, O 2.65", "guest_moves_Å": 1.4, "film's_largest_move_Å": 1.3, "lesser_sites_passed": 1}, {"top_eV": 2.43, "neighbours_at_the_top_Å": "O 1.98, O 2.07, O 2.08, O 2.20, Nb 2.52", "next_site_eV": 1.71, "neighbours_there_Å": "O 1.88, O 2.02, O 2.04", "guest_moves_Å": 1.2, "film's_largest_move_Å": 0.8}], "film's_bonds_changed_at_the_end": {"broken": {"Nb–O": 2}, "made": {"Nb–O": 1}}, "lasting_change_in_the_film_eV": 0.14}}}, "run_times": ["further relaxations at one charge, in r²SCAN at the searches' cutoff, in our DFT code, 2 runs (106 atoms): 108 to 144 s each on one H100.", "a stretch of the search for hops, in r²SCAN at the searches' cutoff, in our DFT code, 4 runs (106 atoms): 454 to 1,446 s each on one H100.", "searches for saddles and their ends with a learned potential, and not DFT, 4 runs (106 atoms): 269 to 611 s each on one shared H100.", "saddles from proposed paths, in r²SCAN at the searches' cutoff, in our DFT code, 2 runs (106 atoms): 209 to 284 s each on one H100.", "bands that could complete a lower chain, in r²SCAN at the searches' cutoff, in our DFT code, 2 runs (106 atoms): 20 to 53 s each on one H100.", "single points in r²SCAN, with the search for lower states, in our DFT code, 7 runs (105 to 106 atoms): 131 to 2,181 s each on 8 vCPUs (AMD EPYC 9755, Intel Xeon 6975P-C).", "single points in r²SCAN, then r²SCAN+rVV10, then PBEsol, with the search for lower states, in our DFT code, 6 runs (106 atoms): 236 to 639 s each on 8 vCPUs (AMD EPYC 9755).", "single points in HSE06, then DD-PBE0, with the search for lower states, in our DFT code, 6 runs (106 atoms): 34 to 62 s each on one H100.", "relaxations of the film with the guest taken out, in r²SCAN at the searches' cutoff, in our DFT code, 2 runs (105 atoms): 166 to 290 s each on 4 vCPUs (AMD EPYC 9755)."]}